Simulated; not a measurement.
{"formula": "YTaIr", "space_group": "Imma", "property": "Bader charges", "method": {"name": "r²SCAN, with Bader's analysis of the density", "program": "our DFT code", "known_error": "In our tests on over 100 crystals, our DFT code's and VASP's mean charges of an element differed by 0.01 e in the median, and by about 0.3 e at most, in perchlorates, where our DFT code's match a calculation with all the electrons."}, "notes": ["A Bader charge is not an oxidation state: in a salt it's usually smaller, and in an alloy it also counts how the atoms share the space.", "Our own script averages the atoms' charges, and gives any maximum of the density on a bond between two like atoms of a non-metal or metalloid to those atoms.", "Electrons between the atoms, as in an electride, count as an atom's unless the density has a maximum there.", "The values leave out spin–orbit coupling."], "structure": {"cell": {"a": 5.552, "b": 5.775, "c": 7.389}, "sites": [["Y", "4e", 0, 0.25, 0.634], ["Ta", "4c", 0.25, 0.25, 0.25], ["Ir", "4a", 0, 0, 0]], "relaxed_in": "r²SCAN", "starting_structure": "a calculated one from the Open Quantum Materials Database"}, "values": {"mean_charges_e": {"Y": 1.59, "Ta": 0.41, "Ir": -2.0}, "mean_basin_volumes_Å3": {"Y": 14.9, "Ta": 18.7, "Ir": 25.7}}, "ground_state": {"method": "r²SCAN", "program": "our DFT code", "energy_above_hull_meV_per_atom": 95, "magnetic_order": "none"}, "run_times": {"this_property": ["Our DFT code, r²SCAN single point with Bader charges (6 atoms, 9×9×9 k-mesh): 23 s on 4 vCPUs (AMD EPYC)."]}}